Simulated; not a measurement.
{"formula": "CsF", "space_group": "Fm-3m", "property": "band gap under pressure", "method": {"name": "r²SCAN, from cells of slightly less and more volume with the shape and atoms relaxed, at 0 K", "program": "dft", "known_error": "In our tests of r²SCAN on nine mostly stiff crystals without moments, the gap's dE/d ln V was on average 1.0 eV from the measured one and its dE/dP 7 meV per GPa, though a soft crystal's error per GPa can be many times that."}, "notes": ["The remaining notes are on the crystal's structure and ground state.", "The gap of a halide in r²SCAN is typically 25 to 35% too narrow, by our tests."], "caution": "Some of these results are doubtful; see the notes after them.", "values": {"gap_slope_with_pressure_meV_per_GPa": null, "gap_slope_with_log_volume_eV": null, "least_direct_gap_slope_with_log_volume_eV": 1.18, "hydrostatic_bulk_modulus_GPa": 25.9}, "measured": ["The measured bulk modulus is 25 GPa, at room temperature, from an average of tabulated values (assessed by Solovyeva and von Lilienfeld, arXiv:1605.08080, 2016).", "Crystals usually soften as they warm, so a modulus that is measured at room temperature tends to lie below the true one at 0 K.", "Measured: bulk modulus 23.89 GPa (NaCl structure, 298 K, from single-crystal elastic constants).", "Measured: bulk modulus 23.5 GPa (NaCl structure, 298 K, adiabatic)."], "structure": {"cell": {"a": 6.012}, "sites": [["Cs", "4a", 0, 0, 0], ["F", "4b", 0.5, 0.5, 0.5]], "relaxed_in": "r²SCAN", "starting_structure": "a measured one from the Crystallography Open Database"}, "ground_state": {"method": "r²SCAN", "program": "dft", "energy_above_hull_meV_per_atom": 0, "band_gap_eV": 6.14, "magnetic_order": "none"}, "notes_on_the_results": {"notes": ["With 2% less and more volume (steps of 0.02 in ln V), and the shape and atoms relaxed, the pressure changes by +0.55 and −0.49 GPa, which is a bulk modulus of 25.9 GPa.", "The r²SCAN gap changes by +61 meV when squeezed and by −78 meV when stretched. Those make no single slope, as the bottom of the conduction bands moves to another k-point when squeezed. The squeezed side alone gives a dE/d ln V of −3.04 eV and the stretched side −3.91, and neither counts as a result.", "The least direct gap changes by −25 meV when squeezed and by +22 meV when stretched, so its dE/d ln V is 1.18 eV and its dE/dP is −45.3 meV per GPa."]}, "run_times": {"this_property": ["r²SCAN relaxation in a fixed cell, 3 runs (2 atoms, 9×9×9 k-mesh, 1 step): 4 to 5 s each on 4 vCPUs (AMD EPYC), summing to 14 s.", "r²SCAN single point with band energies, 3 runs (2 atoms, 6×6×6 k-mesh, bands at 33 k-points): 4 to 5 s each on 4 vCPUs (AMD EPYC), summing to 13 s.", "Together these used 1.8 vCPU-minutes."]}}